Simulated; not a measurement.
{"formula": "RhIrTe4", "space_group": "P2/m", "property": "orbital make-up of the electronic states", "method": {"name": "r²SCAN+rVV10, with Löwdin's projections of the states", "program": "our DFT code", "known_error": "In our tests on 61 crystals, our DFT code and VASP agreed within 0.05 eV on a centre and 1 point on a share nine times in ten, but another choice of orbitals often changes a share by 10 to 60% of itself, and typically moves a centre by 0.1 eV, or by 0.3 for an early metal's d and 0.7 for a metal's p."}, "notes": ["Our DFT code projects the states on free atoms' orbitals, made orthogonal by Löwdin's method, and our own script averages over energy, so counts and shares are approximate.", "A shell's centre is the mean energy of the middle 80% of its filled states, over all its element's atoms, and its marks are the means around their 10% and 90% points. Its count includes its share of the bonds, so a formally empty shell has one too.", "Energies are from the Fermi level, and states are counted down to −12 eV, or −17 for Te 5s and Te 5p. A shell may have gaps between its marks, so its centre is a mean and needn't be a level. Weight in a distant band can pull a mark far out, and the centre too.", "Densities of states are of both spins, and are converged to about 5%, except beside narrow peaks and in dips. Those at the Fermi level are averaged over about 0.1 eV, so beside a steep edge they take in its tail.", "The rest of the states lies in shells that aren't named, such as most elements' outer s, or in no orbital, as between the atoms. Most metals' empty p shells aren't projected on, so their neighbours' counts and shares take in part of that weight.", "These states are calculated without spin–orbit coupling, which would split Ir 5d and Te 5p."], "structure": {"cell": {"a": 5.42, "b": 3.93, "c": 6.813, "beta": 90.21}, "sites": [["Rh", "1a", 0, 0, 0], ["Ir", "1f", 0, 0.5, 0.5], ["Te", "2m", 0.254, 0, 0.3345], ["Te", "2n", 0.2519, 0.5, 0.8337]], "relaxed_in": "r²SCAN+rVV10", "starting_structure": "a calculated one from the Alexandria database"}, "values": {"filled_shells": {"Rh 4d": {"electrons_per_atom": 8.4, "centre_eV": -2.56, "lower_mark_eV": -4.7, "upper_mark_eV": -1.0}, "Ir 5d": {"electrons_per_atom": 8.1, "centre_eV": -2.78, "lower_mark_eV": -5.2, "upper_mark_eV": -0.9}, "Te 5s": {"electrons_per_atom": 1.8, "centre_eV": -11.54, "lower_mark_eV": -12.7, "upper_mark_eV": -7.2}, "Te 5p": {"electrons_per_atom": 4.0, "centre_eV": -3.35, "lower_mark_eV": -5.7, "upper_mark_eV": -0.6}}, "states_at_the_fermi_level_per_eV_per_atom": 0.55, "mean_states_per_eV_per_atom_in_ranges_from_the_fermi_level": {"−1.5 to 0 eV": 0.85, "−0.3 to 0 eV": 0.62, "0 to 0.3 eV": 0.45, "0 to 1.5 eV": 0.27}, "shares_at_the_fermi_level_percent": {"Te 5p": 70, "Ir 5d": 14, "Rh 4d": 10, "Te 5s": 2, "the rest": 4}, "states_at_the_fermi_level_per_eV_per_atom_of_its_element": {"Rh 4d": 0.33, "Ir 5d": 0.48, "Te 5s": 0.014, "Te 5p": 0.58}}, "ground_state": {"method": "r²SCAN+rVV10", "program": "our DFT code", "energy_above_hull_meV_per_atom": 39, "magnetic_order": "none"}, "notes_on_the_results": {"notes": ["Within 1.5 eV of the Fermi level the density of states, per eV and atom and averaged over about 0.1 eV, is highest (1.21) at −1.40 eV. Within 1.5 eV of the Fermi level it is lowest (0.13) at +1.15 eV."]}, "run_times": {"this_property": ["Our DFT code, r²SCAN+rVV10 single point with density of states (6 atoms, 315 k-points, 2,040-point k-mesh for the density of states): 32 s on 16 vCPUs (Intel Xeon)."]}}